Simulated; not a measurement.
{"formula": "Na2CrTi2Se6", "space_group": "P-1", "property": "Bader charges", "method": {"name": "r²SCAN, with Bader's analysis of the density", "program": "our DFT code", "known_error": "In our tests on over 100 crystals, our DFT code's and VASP's mean charges of an element differed by 0.01 e in the median, and by about 0.3 e at most, in perchlorates, where our DFT code's match a calculation with all the electrons."}, "notes": ["A Bader charge is not an oxidation state: in a salt it's usually smaller, and in an alloy it also counts how the atoms share the space.", "Our own script averages the atoms' charges, and gives any maximum of the density on a bond between two like atoms of a non-metal or metalloid to those atoms.", "The remaining notes are on the crystal's structure and ground state.", "r²SCAN can choose the wrong magnetic order, or give one to a crystal that really has none."], "caution": "The crystal's structure or ground state is in some doubt; see the notes after the results.", "structure": {"cell": {"a": 6.34, "b": 6.379, "c": 7.377, "alpha": 72.56, "beta": 82.29, "gamma": 60.4}, "sites": [["Na", "2i", 0.3287, 0.8255, 0.4984], ["Cr", "1a", 0, 0, 0], ["Ti", "2i", 0.3474, 0.3064, 0.0005], ["Se", "2i", 0.0024, 0.2603, 0.2024], ["Se", "2i", 0.3182, 0.0801, 0.7808], ["Se", "2i", 0.3329, 0.5965, 0.2024]], "relaxed_in": "r²SCAN", "starting_structure": "a calculated one from the Alexandria database"}, "values": {"mean_charges_e": {"Na": 0.86, "Cr": 1.27, "Ti": 1.7, "Se": -1.06}, "mean_basin_volumes_Å3": {"Na": 9.6, "Cr": 10.6, "Ti": 10.1, "Se": 32.7}}, "ground_state": {"method": "r²SCAN", "program": "our DFT code", "energy_above_hull_meV_per_atom": 9, "magnetic_order": "ferromagnetic", "kind_of_order_is_decided_in_this_method": false}, "notes_on_the_results": {"notes": ["The remaining notes are on the crystal's structure and ground state.", "The crystal's relaxation began in space group C2/m with 11 atoms in the primitive cell, and didn't keep that symmetry.", "The magnetic order is undecided, since an order that lay near or below parallel spins in rougher runs has no final run on this structure.", "Without a U, the gap in r²SCAN of a compound with moments on an open d shell can be several times too narrow."]}, "run_times": {"this_property": ["Our DFT code, r²SCAN single point with Bader charges (22 atoms, 144 k-points, spin-polarised): 4.3 min on 16 vCPUs (Intel Xeon)."]}}